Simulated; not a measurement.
{"formula": "Ag3NbS4", "space_group": "P-43m", "property": "point defect", "of": {"defect": "interstitial Ag"}, "method": {"name": "r²SCAN+rVV10 supercell at one k-point, searched from several starting structures in PBEsol, corrected for its size, and set against HSE06's band edges", "program": "VASP 6.6.1, with our DFT code for the band edges and the permittivity, and pydefect 0.10.1 for the correction"}, "notes": ["Charges from +3 to −1 were calculated, in a supercell of 48 atoms whose images lie 10.4 Å apart. There, at one mean-value k-point, away from Γ, VASP relaxed nine defect structures with PBEsol, and then, with r²SCAN+rVV10, the best at each charge that the defect held. A relaxation stops, often at its first step in the second functional, once it is predicted to gain under 4 meV more in the first or 8 meV in the second, and that gain is counted. One that runs out of steps may have up to 50 meV left. The size correction (after Kumagai and Oba) uses a static permittivity of 5.2.", "Where Ag has a partly filled d or f shell, its levels are less sure, since r²SCAN misplaces such a shell.", "The remaining notes are on the crystal's structure and ground state.", "r²SCAN+rVV10 puts Cu's and Ag's filled d levels too high, so such a compound's gap is typically 0.6 to 1.1 eV too narrow, and can close."], "caution": "Some of these results are doubtful; see the notes after them.", "structure": {"cell": {"a": 5.988}, "sites": [["Ag", "3c", 0, 0.5, 0.5], ["Nb", "1b", 0.5, 0.5, 0.5], ["S", "4e", 0.2741, 0.2741, 0.2741]], "relaxed_in": "r²SCAN+rVV10", "starting_structure": "a calculated one, made by putting other elements into a structure from the Materials Project or the Crystallography Open Database and relaxing it with the learned potential PET-OMat"}, "values": {"host_band_gap_eV": 2.56, "stable_charges": [1, 0], "transition_levels": [{"charges": "+1/0", "above_valence_band_eV": 1.73, "below_conduction_band_eV": 0.83}], "formation_energy_with_fermi_level_at_valence_band_top_eV": {"+1": -0.3, "0": 1.43, "-1": 4.36}, "formation_energy_with_fermi_level_in_mid_gap_eV": 0.98, "growth_for_these_energies": {"favours_the_defect": "most", "chemical_potentials_from_elements_at_0_K_eV": {"Ag": -0.03}, "in_equilibrium_with": ["the phases into which the crystal would decompose, in its place", "solid Ag₂S from the Materials Project", "solid AgNbS₃ (structure by analogy)", "solid AgNbS₂ from OQMD"]}, "opposite_growth": {"chemical_potentials_from_elements_at_0_K_eV": {"Ag": -0.12}, "in_equilibrium_with": ["the phases into which the crystal would decompose, in its place", "solid Ag₂S from the Materials Project", "solid AgS₂ (structure by analogy)"], "adds_to_formation_energy_eV": 0.09}, "unpaired_electrons": {"+1": 0, "0": 1}, "capture_of_a_carrier": {"charge_before": 0, "captures": "hole", "zero_phonon_line_eV": 1.73, "relaxation_energy_eV": 0.05, "mean_phonon_energy_meV": null, "huang_rhys_factor": null, "classical_barrier_to_nonradiative_capture_eV": null, "emission_peak_if_radiative_eV": 1.67, "emission_width_at_300_K_eV": 0.12}}, "ground_state": {"method": "r²SCAN+rVV10", "program": "our DFT code", "energy_above_hull_meV_per_atom": 41, "magnetic_order": "none"}, "notes_on_the_results": {"notes": ["Aligned by the mean electrostatic potential, HSE06's valence-band top lies 0.41 eV below r²SCAN+rVV10's, and its conduction-band bottom 0.31 eV above r²SCAN+rVV10's, whose gap is 1.84 eV with the supercell's settings. Unless it is said below, a deep level stays put while those edges move, so its depth changes by that edge's shift.", "No negative state was found to be stable in the gap (though the crossing (0/−1) lies only 0.38 eV inside the conduction band).", "At a charge of +1, it has 3 S at 2.67 to 2.72 Å and 3 Ag at 2.94 Å. At a charge of 0, with one unpaired electron and 64% of the atoms' spin on three Nb and one Ag, it has 3 S at 2.68 to 2.72 Å and 3 Ag at 2.92 Å.", "These energies put the crystal 41 meV per atom above its competing phases of other formulas, so it is taken as level with them, which narrows the chemical potentials' range or fixes them. From its element at 0 K, whatever else that would form, it costs 0.03 eV less.", "At a charge of 0 the defect can capture a hole from the valence-band top, which frees 1.73 eV. The atoms then move, by 0.9 amu^½ Å in mass-weighted distance, and give 0.05 eV to phonons, so the emission peaks at 1.67 eV. Of that relaxation, 0.02 eV is the correction for the cell's size, mostly for the ions' polarisation beyond it. The motion and its forces are only those within the cell. They relax too little within the cell for the phonons' energy to be told from noise, but by a classical estimate the band is 0.12 eV wide at half its height at 300 K. As it came, that energy is 31 meV, for a Huang–Rhys factor of 1.7, which is only for information. The two states' parabolas cross 13.4 eV up, which is the classical barrier to capture without light. Any error in HSE06's gap passes into these energies. This isn't the light of a transition within Ag's own d or f shells, which wasn't calculated. With so little relaxation the barrier can't be told from noise either. In our tests in GaN, this method's emission peaks were 0.15 to 0.9 eV too low.", "With the Fermi level less than 0.30 eV above the valence-band top its energy is below zero, so it would form until it had pushed the Fermi level back.", "At a charge of −1, where it isn't stable, the last carriers may be the band's own, which only so small a cell holds near the defect. Each charge's spin was chosen at a k-point that splits degenerate levels, and in PBEsol unless another came close there, so a higher one may be the true one. Only its likeliest places were calculated, so a lower one may have been missed. Only the nearest neighbours are listed, so longer bonds may be left out. HSE06 often makes so wide a gap too narrow, by a few tenths of an eV or, in the widest, by over 2 eV, so levels may lie further from one edge or both than is given, and one just inside the true gap may be missed. The edges' error also passes into the formation energies of charged states, and of those with a shallow or localised carrier."], "on_the_method": {"known_error": "This sort of defect wasn't checked systematically, but donors' levels deeper than 0.1 eV were 0.4 eV from measured ones on average, and anion vacancies' 0.6 eV; formation energies were 0.5 eV off for Schottky and Frenkel pairs, nearly all in halides, and a like calculation of neutral oxygen vacancies was 0.8 eV off."}}, "run_times": {"this_property": ["Our DFT code, r²SCAN single point, 2 runs (8 atoms): 8 s (54 k-points) and 12 s (256 k-points) on 4 vCPUs (AMD EPYC).", "Our DFT code, r²SCAN single point with band energies, 2 runs (8 atoms, 54 k-points): 11 s (bands at 19 k-points) and 13 s (bands at 13 k-points) on 4 vCPUs (AMD EPYC).", "Our DFT code, HSE06 single point with band energies (8 atoms, 54 k-points, bands at 2 k-points): 43 s on 16 vCPUs (AMD EPYC).", "Our DFT code, r²SCAN single point with band energies (8 atoms, 5×5×5 k-mesh, bands at 4 k-points): 6 s on 4 vCPUs (Intel Xeon).", "Our DFT code, r²SCAN DFPT Γ-point phonons, permittivity and Born charges with their ground state (8 atoms, 5×5×5 k-mesh, further k-points of its own for the field's response): 26 s on 16 vCPUs (AMD EPYC).", "pydefect, finite-size charge corrections, 12 runs: 2 to 3 s each on 4 vCPUs (AMD EPYC), summing to 27 s.", "Its runs, timed or not, include those on the perfect crystal, and any on an element, but not those behind its hull of competing phases."]}}